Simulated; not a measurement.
{"series": "Crystals of M(C12H19N2)(C5H5)2 (C12H19N2 is CC(C)N=C([N-]C(C)C)C1=CC=CC1; C5H5 is c1cc[cH-]c1)", "what_changes": "the metal M, or the crystal's form", "about": "These values are gathered from the members' own records, and the series may have further members that aren't given here. A pair of members is compared in the methods that have both. The methods disagree on it if two put it in opposite orders, each by more than any stated margin, and it's otherwise too close to tell if one is within that margin. Signs are counted likewise. A percentage is null where the mean size is within the margin. Agreement between methods doesn't show that they're right.", "quantities": [{"quantity": "the static energy of sublimation, in kJ/mol", "methods_and_checks": ["Plane-wave PAW DFT in VASP 6.6.1, at 520 eV, without spin–orbit coupling. rev-vdW-DF2 relaxed the crystal, with its cell and in its starting symmetry unless a mode at Γ proved clearly unstable, and the free molecule. r²SCAN-D4, r²SCAN+rVV10 and, in all but the dearest crystals, PBE0-D4 are single points on those structures. The compound is taken to stay this crystal and to evaporate whole: melting, other crystal forms, the loss of a ligand and decomposition weren't calculated, so a value doesn't show that it can be sublimed. In a check against measurements, rev-vdW-DF2 met our marks for enthalpies and temperatures, but missed our mark for changes between like compounds. They're mostly halides, carbonyls, cyclopentadienyls and β-diketonates, with no amide or alkoxide. Some vibrations, single points and gases' shapes were redone after its first scores. On 69 measured crystals the enthalpy's mean error was 13% in rev-vdW-DF2, 13% in r²SCAN-D4, 19% in r²SCAN+rVV10 and 11% in PBE0-D4, with biases of +8%, +3%, +17% and +3%. Part of that is the measurements', as two of one compound differ by 13% on average, in the 39 that have several. In rev-vdW-DF2 the change between 92 like pairs was off by 14 kJ/mol (81% of its mean size), with the right sign in 40 of the 53 changes of 10 kJ/mol or more. On 29, the kelvins at which a measured pressure is reached were off by 8%, 12%, 8% and 12%, in that order of methods, and the pressures by a mean 1.0, 1.6, 1.0 and 1.7 powers of ten. For the 16 metal-organics, hypothetical packings included, log10 of the calculated pressure over the measured one averaged +1.2, +1.9, +0.1 and +2.4, and 9 M(acac)3's entropies of sublimation were 12 to 20% too high, which r²SCAN+rVV10's high enthalpies offset. Hypothetical packings were off by 24% in 25 enthalpies and 15% in 6 temperatures, in rev-vdW-DF2. The worst temperature, ZrBr4's, was off by -44%."], "members": [{"member": "Sc(C12H19N2)(C5H5)2 in P2_1/c, hypothetical, packed as its analogue in COD 4316472", "rev-vdW-DF2": 132.8, "r²SCAN-D4": 120.3, "r²SCAN+rVV10": 139.9, "PBE0-D4": 115.5}, {"member": "Y(C12H19N2)(C5H5)2 in P2_1/c, COD 4316472", "rev-vdW-DF2": 136.6, "r²SCAN-D4": 122.5, "r²SCAN+rVV10": 142.8, "PBE0-D4": 118.7}], "agreement": {"margin": 2.0, "all methods": {"on_each_member's_sign": {"agree": 2, "disagree": 0}, "on_each_pair's_order": {"agree": 1, "disagree": 0}}, "r²SCAN-D4 against rev-vdW-DF2": {"on_each_member's_sign": {"agree": 2, "disagree": 0}, "on_each_pair's_order": {"agree": 1, "disagree": 0}, "mean_difference": -13.3, "mean_absolute_difference_as_percent_of_the_mean_size": 9.9, "mean_absolute_difference_in_changes_between_members_as_percent_of_their_mean_size": 42.1}, "r²SCAN+rVV10 against rev-vdW-DF2": {"on_each_member's_sign": {"agree": 2, "disagree": 0}, "on_each_pair's_order": {"agree": 1, "disagree": 0}, "mean_difference": 6.65, "mean_absolute_difference_as_percent_of_the_mean_size": 4.9, "mean_absolute_difference_in_changes_between_members_as_percent_of_their_mean_size": 23.7}, "PBE0-D4 against rev-vdW-DF2": {"on_each_member's_sign": {"agree": 2, "disagree": 0}, "on_each_pair's_order": {"agree": 1, "disagree": 0}, "mean_difference": -17.6, "mean_absolute_difference_as_percent_of_the_mean_size": 13.1, "mean_absolute_difference_in_changes_between_members_as_percent_of_their_mean_size": 15.8}}}]}